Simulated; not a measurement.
{"formula": "MgRhSn3", "space_group": "C2/m", "property": "plasma frequency and Fermi velocity", "method": {"name": "r²SCAN", "program": "The DFT code and BoltzTraP2 26.3.1", "known_error": "In our tests on 28 metals, its plasma frequencies missed the measured ones by 13% in the median and were mostly too high, most of all in the magnets Fe and FeSn, at 1.7 and 2.6 times the measured."}, "notes": ["BoltzTraP2 interpolated the bands from 1902 irreducible k-points. The sums over the Fermi surface are at 300 K, without spin–orbit coupling. The plasma frequency is Drude's, unscreened. All electrons are taken to have one mean free path λ, which isn't calculated. Correlations that make electrons heavier are left out.", "The remaining notes are on the crystal's structure and ground state.", "r²SCAN puts grey tin, the reference for Sn, about 0.1 eV per atom too far below white tin, the metal (against the real difference in Mehl et al., arXiv:2010.07168). So a metal's formation energy can be about 0.1 eV too high for each Sn atom, as our fit to measured intermetallics also finds, with a wide scatter. That changes its energy above the hull only where elemental Sn is a competing phase."], "values": {"plasma_frequency_eV": 3.48, "rms_fermi_velocity_1e5_m_per_s": 5.86, "resistivity_times_mean_free_path_1e-16_ohm_m2": 25.4, "lowest_plasma_frequency_eV": 3.1, "highest_plasma_frequency_eV": 3.69, "resistivity_times_mean_free_path_along_best_axis_1e-16_ohm_m2": 22.1, "resistivity_times_mean_free_path_along_worst_axis_1e-16_ohm_m2": 33.3}, "structure": {"cell": {"a": 9.906, "b": 8.591, "c": 6.643, "beta": 125.7}, "sites": [["Mg", "4i", 0.056, 0, 0.254], ["Rh", "4i", 0.2642, 0, 0.1207], ["Sn", "4i", 0.4101, 0, 0.641], ["Sn", "8j", 0.2004, 0.1993, 0.7453]], "relaxed_in": "r²SCAN", "starting_structure": "a calculated one from the Alexandria database"}, "ground_state": {"method": "r²SCAN", "program": "dft", "energy_above_hull_meV_per_atom": 86, "magnetic_order": "none"}, "notes_on_the_results": {"notes": ["The plasma frequency is 3.69 eV along b, 3.61 at 7° from c and 3.10 at 7° from the normal to the bc plane, with a root mean square of 3.48. On their own k-mesh, these sums have 0.31 states per eV and atom at the Fermi level.", "The resistivity times λ is 22.1 × 10⁻¹⁶ Ω m² along b, 23.2 at 12° from c and 33.3 at 12° from the normal to the bc plane, with a harmonic mean of 25.4."]}, "run_times": {"this_property": ["r²SCAN single point with band energies, 7 runs (10 atoms, 6×6×6 k-mesh): from 13 s (bands at 251 k-points) to 41 s (bands at 1,902 k-points) on 16 vCPUs (AMD EPYC), summing to 2.4 min.", "BoltzTraP2, band interpolation and Boltzmann transport, 4 runs (10 atoms, 5 bands): from 4 s (100 irreducible k-points) to 17 s (1,902 irreducible k-points) on 4 vCPUs (Intel Xeon), summing to 30 s.", "Together these used 40 vCPU-minutes."]}}